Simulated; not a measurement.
{"formula": "Sc6Ni2Sb", "space_group": "Immm", "property": "Mössbauer parameters", "of": {"nucleus": "121Sb"}, "method": {"name": "r²SCAN", "program": "dft", "known_error": "In our tests its isomer shifts missed 16 measured ones by 0.5 mm/s on average, and its quadrupole couplings missed 83 measured ones of various elements, three of them Sb's, by 10% in the median."}, "notes": ["The parameters are for atoms at rest. Velocities are for the γ ray of 37.13 keV. The coupling is eQVzz, for the ground level's tabulated quadrupole moment Q of −543 mb (Stone, IAEA, INDC(NDS)-0833, 2021). A site's number counts its element's sites in the structure's order.", "The hyperfine field rests on the calculated magnetic order, leaves out its orbital and dipolar parts, and isn't given as a value. At Sb in Pd₂MnSb it was 15% too large (Phys. Rev. C 13, OSTI 7362589).", "The isomer shift is against InSb, from the density at the nucleus by a straight line that is fitted to the measured shifts of 16 sites. In our tests that line put InSb itself at +0.47 mm/s, and not at zero. How well it ranks similar crystals hasn't been tested.", "Spin–orbit coupling is left out, which can move the gradients at and beside Sb. In our tests it moved some heavy elements' by next to nothing, and Bi's in Bi₂Se₃ by over half.", "The gradients are those of the magnetic state, whose order, uneven filling of the orbitals or slight distortion can give a site a gradient or an asymmetry that the structure's symmetry forbids."], "caution": "The crystal's structure or ground state is in some doubt; see the notes after the results.", "structure": {"cell": {"a": 8.753, "b": 8.961, "c": 9.444}, "sites": [["Sc", "8l", 0, 0.2867, 0.2293], ["Sc", "8m", 0.1946, 0, 0.1748], ["Sc", "8n", 0.2966, 0.3173, 0], ["Ni", "4g", 0, 0.1464, 0], ["Ni", "4i", 0, 0, 0.37], ["Sb", "2b", 0, 0.5, 0.5], ["Sb", "2d", 0.5, 0, 0.5]], "relaxed_in": "r²SCAN", "starting_structure": "a calculated one from the Alexandria database"}, "values": {"sites": {"Sb1": {"isomer_shift_mm_per_s": 1.92, "quadrupole_coupling_mm_per_s": -2.6, "Vzz_1e21_V_per_m2": 5.93, "asymmetry": 0.76, "Vzz_axis": "along b", "contact_hyperfine_field_T": null}, "Sb2": {"isomer_shift_mm_per_s": 1.28, "quadrupole_coupling_mm_per_s": 2.6, "Vzz_1e21_V_per_m2": -5.92, "asymmetry": 0.41, "Vzz_axis": "along c", "contact_hyperfine_field_T": null}}, "mean_isomer_shift_mm_per_s": 1.6}, "ground_state": {"method": "r²SCAN", "program": "dft", "energy_above_hull_meV_per_atom": 50, "magnetic_order": "ferromagnetic"}, "notes_on_the_results": {"notes": ["At Sb1 the calculation gives a contact hyperfine field of −0.6 T, counted as positive along the crystal's net spin moment.", "At Sb2 the calculation gives a contact hyperfine field of +10.6 T, counted as positive along the crystal's net spin moment.", "By Löwdin's projections, Sb1's valence shell holds 1.59 s and 4.15 p electrons, of which the p orbital along the axis of Vzz holds 1.35 electrons, and the two across it 1.40 each on average; Sb2's valence shell holds 1.59 s and 4.03 p electrons, of which the p orbital along the axis of Vzz holds 1.38 electrons, and the two across it 1.32 each on average. These counts move charge from anions to cations, so they compare only between sites with like neighbours, and to about 0.03 electron. In our tests an imbalance of under 0.2 electron followed the gradient poorly. In a few test crystals an s electron was worth about −19 mm/s of shift, and a p electron +1.", "The remaining notes are on the crystal's structure and ground state.", "DFT often gives a metal weak moments that the real one lacks, so this one's may not be real."]}, "run_times": {"this_property": ["r²SCAN single point with electric field gradients, 2 runs (18 atoms, spin-polarised): 1.9 min (256 k-points) and 2.4 min (500 k-points) on 16 vCPUs (Intel Xeon).", "r²SCAN single point (18 atoms, 256 k-points, spin-polarised): 3.8 min on 16 vCPUs (Intel Xeon).", "Together these used 2.2 vCPU-hours."]}}